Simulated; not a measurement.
{"defect": "La in place of Ta", "place": "in the electrode's outer plane at interface 1", "stack": "amorphous SiO₂ between TaN(001) electrodes with 4.0 more O per nm²", "series": ["The electrode's outermost Ta site at interface 1, in a stack of amorphous SiO₂ between TaN(001) electrodes with 4.0 more O per nm², by what takes it", "La in place of Ta, in a stack of amorphous SiO₂ between TaN(001) electrodes with 4.0 more O per nm², by its depth"], "model": "The clean cell has 281 atoms and an area of 126 Å², with sides of 11.2 and 11.2 Å. It repeats the electrode and the oxide with no vacuum, so it's a shorted capacitor with two interfaces, whose outer planes of metal are 19.9 Å apart. The electrode is 5 atomic planes of stoichiometric rock-salt TaN(001). It has r²SCAN's lattice. The oxide has 5 O atoms beyond its formula for each interface. The learned potential PET-MAD melted the oxide and cooled it over 19 ps to its bulk's density, with springs that kept the electrode whole, the silica fully bonded and the layers from mixing. r²SCAN took the lowest of 3 such stacks, tried 28 local disturbances on it (none of the last round lowered it by over 0.06 eV), and relaxed its atoms and period. It is one model, and a real interface has many structures. A barrier comes from a straight line through the oxide's inner potentials, extended towards the metal, though in a glass they can bend. ", "method": "Plane-wave PAW DFT, with waves that fade out about a cutoff of 510 eV and end at 561, a shifted 2×2×1 k-mesh and 0.2 eV of Gaussian smearing, extrapolated to none. The meta-GGA r²SCAN relaxed all the atoms. The screened hybrid HSE06, the meta-GGA LAK and the GGA PBEsol are single points on its structures. Each functional's last run had a search for lower electronic states, and a free spin unless a note says otherwise. A hybrid gives the oxide the widest gap of these, and is the least suited to the metal. The learned potential PET-MAD relaxed 11 starts at this site. r²SCAN relaxed 3 of the resulting forms. Before r²SCAN's lowest form was chosen, another learned potential relaxed 64 distortions of the best so far, and r²SCAN relaxed 1 of the new forms that it gave. The lattice is the clean stack's. Every formation energy includes r²SCAN's step to a 4×4×1 mesh, which is +0.01 eV. The oxide's band edges are its bulk's in the same functional, lined up by the potential at its inner atoms. A glass's lie in the tails of its bands. The cell is neutral, so any charge on the defect comes from the electrodes, whose Fermi level sets it. Every value is for this cell's 8.0 × 10¹³ defects per cm², with no correction to a lone defect. Inside the oxide that density favours smaller charges, lowers a positive defect's levels and raises a negative one's. No value has vibrations or temperature.", "known_errors": "Against 10 measured barriers for electrons, in stacks with stoichiometric interfaces, HSE06 was 1.34 eV off on average (42% of their size), mostly too low. That failed our check, as it did no better between like cases than predicting no change. Against 8 measured barriers for electrons, in stacks with oxidised interfaces, HSE06 was 0.80 eV off on average (25% of their size), mostly too low. That failed our check, as it did no better between like cases than predicting no change. A defect's shift of the barrier had the measured sign in 9 of 9 cases in HSE06, as a median over sites, though 7 of those medians were under 0.1 eV. No formation energy or size of a shift was checked. Where this model's barriers differ from a real gate's, a defect inside the oxide can take another charge there, and its energy differs by about its charge times that. In r²SCAN, doubling the cell's area (at one k-point) lowered the formation energies of charged defects inside the oxide by 0.07 to 0.21 eV in HfO₂ (four cases, averaging 3.5% of their mean size) and by 0.4 to 0.5 eV in SiO₂ (three, 23%). It moved two in amorphous Al₂O₃ by −0.1 and +0.7 eV, the second of which had rebuilt the small cell's glass, and two at an interface by up to 0.06 eV. A harder search, from other random starts, agreed within 0.02 eV in 22 of 23 sampled cases, and lowered one O vacancy in a glass by 1.4 eV (23%). Both used only PET-MAD. Further starts from another learned potential lowered 5 of 50 cases by over 0.1 eV, by a median of 0.4 eV (19%) and up to 4.8, and the method says whether this case had those. No search annealed, so a lower form can still be missed, above all in a glass.", "notes": ["In r²SCAN O218 has left its site, 1.8 Å from the electrode's outer plane at interface 1, for a place 1.8 Å away and 1.8 Å from the electrode's outer plane at interface 1. So the values are of the defect together with that rearrangement."], "conventions": "A formation energy exchanges atoms with double hcp La and bcc Ta. A solid element has its r²SCAN structure and no spin, and a hybrid's energy for a metal is a doubtful zero. Edges and peaks count from the Fermi level, and the near atoms' places from the defect, with z rising through the oxide from interface 1 to 2. The barrier runs from the Fermi level to the oxide's conduction edge. The bands' shift fades towards a far electrode because the two are shorted. The barrier's shift follows that of the bands back to the nearer interface, and a positive one raises the electrode's effective work function.", "the_site_in_the_clean_stack_in_r²SCAN": [{"atom": "Ta110", "bonds_angstrom": ["O 1.89", "N 2.17", "N 2.20", "N 2.21", "N 2.23", "N 2.29"], "bader_charge": 2.28}], "formation_energy_eV": {"HSE06": -2.67, "LAK": -2.43, "r²SCAN": -2.69, "PBEsol": -2.51}, "electron_barrier_of_the_clean_interface_eV": {"HSE06": 3.34, "LAK": 2.73, "r²SCAN": 3.01, "PBEsol": 2.63}, "shift_of_that_barrier_eV": {"HSE06": -0.08, "LAK": -0.06, "r²SCAN": -0.04, "PBEsol": -0.02}, "agreement_of_the_functionals": {"formation_energy": "the same sign in all, with a spread of 0.26 eV, or 10% of its mean size", "shift_of_the_barrier": "within 0.02 eV of zero in some, with a spread of 0.06 eV"}, "relaxed_structure": {"r²SCAN": {"bonds_angstrom": {"La282": {"N105": 2.41, "O217": 2.45, "N107": 2.46, "O218": 2.47, "N120": 2.47, "N108": 2.64, "N80": 2.73, "O240": 2.88, "O276": 2.98}}, "new_bonds_between_host_atoms_angstrom": {"Ta128–O218": 2.27}, "largest_move_of_a_host_atom_angstrom": {"within 5 Å": 1.8, "beyond": 1.22}, "near_atoms_angstrom": {"La282": [0.0, 0.0, 0.0], "N105": [2.25, 0.46, -0.74], "O217": [-0.2, -0.95, 2.25], "N107": [0.23, -2.32, -0.78], "O218": [-1.94, 0.87, 1.26], "N120": [-0.48, 2.34, -0.64], "N108": [-2.44, -0.52, -0.87], "N80": [-0.09, 0.09, -2.73], "O240": [1.47, 1.97, 1.49], "O276": [2.05, -1.74, 1.28], "Si253": [-1.42, 0.19, 2.62], "Ta123": [1.66, 2.73, -0.47], "Ta128": [-2.64, 1.76, -0.71], "Ta109": [2.61, -1.83, -0.64], "Si267": [0.92, -2.15, 2.33], "Ta118": [-1.93, -2.73, -0.54], "Ta100": [-0.76, 2.1, -2.68]}}}, "other_minima_without_the_electronic_search": {"r²SCAN": [{"eV_higher": 0.5, "bonded_to": "five N and three O"}]}, "electrons": {"HSE06": {"oxide_edges_nearest_the_defect_in_the_clean_stack_eV": {"valence": -4.13, "conduction": 3.34}, "bader_charges": {"La282": 2.02, "N105": -1.74, "O217": -1.66, "N107": -1.77, "O218": -1.55, "N120": -1.73, "N108": -1.73}, "their_changes_from_the_clean_stack": {"N105": 0.04, "O217": 0.01, "N107": 0.03, "O218": -0.07, "N120": 0.02, "N108": 0.06}, "spin_on_the_near_atoms_muB": 0.0, "shift_of_the_oxide's_bands_eV_by_distance_from_that_interface": {"4 Å": -0.08, "7 Å": -0.07, "10 Å": -0.06, "13 Å": -0.05, "16 Å": -0.06}}, "LAK": {"oxide_edges_nearest_the_defect_in_the_clean_stack_eV": {"valence": -3.49, "conduction": 2.73}, "bader_charges": {"La282": 2.01, "N105": -1.79, "O217": -1.68, "N107": -1.81, "O218": -1.56, "N120": -1.77, "N108": -1.77}, "their_changes_from_the_clean_stack": {"N105": 0.05, "O217": 0.02, "N107": 0.05, "O218": -0.07, "N120": 0.03, "N108": 0.07}, "spin_on_the_near_atoms_muB": 0.0, "shift_of_the_oxide's_bands_eV_by_distance_from_that_interface": {"4 Å": -0.06, "7 Å": -0.04, "10 Å": -0.04, "13 Å": -0.03, "16 Å": -0.03}}, "r²SCAN": {"oxide_edges_nearest_the_defect_in_the_clean_stack_eV": {"valence": -3.36, "conduction": 3.01}, "bader_charges": {"La282": 1.97, "N105": -1.72, "O217": -1.66, "N107": -1.74, "O218": -1.54, "N120": -1.7, "N108": -1.7}, "their_changes_from_the_clean_stack": {"N105": 0.04, "O217": 0.01, "N107": 0.03, "O218": -0.07, "N120": 0.02, "N108": 0.06}, "spin_on_the_near_atoms_muB": 0.0, "shift_of_the_oxide's_bands_eV_by_distance_from_that_interface": {"4 Å": -0.04, "7 Å": -0.03, "10 Å": -0.03, "13 Å": -0.02, "16 Å": -0.04}}, "PBEsol": {"oxide_edges_nearest_the_defect_in_the_clean_stack_eV": {"valence": -3.0, "conduction": 2.63}, "bader_charges": {"La282": 1.88, "N105": -1.62, "O217": -1.62, "N107": -1.65, "O218": -1.48, "N120": -1.61, "N108": -1.6}, "their_changes_from_the_clean_stack": {"N105": 0.03, "O217": 0.01, "N107": 0.03, "O218": -0.07, "N120": 0.02, "N108": 0.06}, "spin_on_the_near_atoms_muB": 0.0, "shift_of_the_oxide's_bands_eV_by_distance_from_that_interface": {"4 Å": -0.02, "7 Å": -0.02, "10 Å": -0.02, "13 Å": -0.02, "16 Å": -0.03}}}, "run_times": ["search of the defect's forms with the learned potential PET-MAD (281 atoms): 305 s on 16 vCPUs (AMD EPYC).", "relaxation with r²SCAN, 6 runs (281 atoms): 135 to 1,540 s each on 16 vCPUs (AMD EPYC, AMD EPYC 9755, AMD EPYC 9R45, Intel Xeon 6975P-C).", "single point with r²SCAN, 4 runs (281 atoms): 427 to 1,829 s each on 32 vCPUs (AMD EPYC, AMD EPYC 9755).", "relaxations with a learned potential, and not DFT (281 atoms): 15 s on one shared H100.", "single point with HSE06 (281 atoms): 192 s on one H200.", "run in the DFT code that needed a larger machine (281 atoms): 5,462 s on 60 vCPUs (Intel Xeon).", "single point with HSE06 (281 atoms): 227 s on one H100.", "single point with LAK, 2 runs (281 atoms): 858 to 3,103 s each on 32 vCPUs (AMD EPYC, AMD EPYC 9755).", "single point with PBEsol, 2 runs (281 atoms): 390 to 1,465 s each on 32 vCPUs (AMD EPYC, AMD EPYC 9755)."]}